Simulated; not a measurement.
{"formula": "YSF", "space_group": "P4/nmm", "property": "point defect", "of": {"defect": "F vacancy"}, "method": {"name": "HSE06 supercell at one k-point, with the atoms held where r²SCAN left them after a search in PBEsol, and corrected for its size", "program": "VASP 6.6.1, with our DFT code for the band gap and the permittivities, and pydefect 0.10.1 for the correction", "known_error": "Seven anion vacancies' levels were 0.5 eV from measured ones on average."}, "notes": ["Charges from +1 to −1 were calculated, in a supercell of 48 atoms whose images lie 10.2 Å apart. There, at one mean-value k-point, away from Γ, VASP relaxed five defect structures with PBEsol, and then, with r²SCAN, the best at each charge that the defect held. A relaxation stops, often at its first step in the second functional, once it is predicted to gain under 4 meV more in the first or 8 meV in the second, and that gain is counted. One that runs out of steps may have up to 50 meV left. The size correction (after Kumagai and Oba) uses a static permittivity of 14.4 to 16.1 by axis.", "A shallow level's depth isn't the hybrid's own, since the model takes its mass and permittivity from the study in r²SCAN.", "The remaining notes are on the crystal's structure and ground state.", "The gap in r²SCAN is typically 20 to 30% too narrow, by our tests."], "caution": "The crystal's structure or ground state is in some doubt; see the notes after the results.", "values": {"host_band_gap_eV": 2.28, "stable_charges": [1, 0], "transition_levels": [{"charges": "+1/0", "above_valence_band_eV": 2.26, "below_conduction_band_eV": 0.02, "kind": "shallow donor"}]}, "structure": {"origin_choice": 2, "cell": {"a": 3.777, "c": 6.822}, "sites": [["Y", "2c", 0.25, 0.25, 0.227], ["S", "2c", 0.25, 0.25, 0.6457], ["F", "2a", 0.75, 0.25, 0]], "relaxed_in": "r²SCAN", "starting_structure": "a calculated one from the Materials Project"}, "ground_state": {"method": "r²SCAN", "program": "our DFT code", "energy_above_hull_meV_per_atom": 0, "magnetic_order": "none"}, "notes_on_the_results": {"notes": ["VASP then ran HSE06 on two of the defect's structures and on the perfect cell, with the atoms held. Those are the states that were stable in r²SCAN or might become so, and the hybrid hasn't tested any other charge. The valence-band top is the perfect cell's highest level, moved by r²SCAN's step from its k-point to the true top, and the gap of 2.3 eV is HSE06's by our DFT code.", "As the Fermi level rises through the gap, the defect's charge goes from +1 to 0. (+1/0) is shallow: no deeper state of its electron was found, and a hydrogen-like model with a calculated band mass of 0.41 free-electron masses binds it by roughly 0.023 eV. No negative state was found to be stable in the gap.", "Counting from the valence-band top, the study from r²SCAN's energies, in the same gap, has (+1/0) shallow, about 0.023 eV from the conduction-band bottom by a hydrogen-like model.", "At a charge of +1, its 4 nearest Y (at first 2.44 Å away) move about 0.15 Å outwards, and its 4 nearest F (at first 2.67 Å away) move about 0.05 Å inwards.", "The remaining notes are on the crystal's structure and ground state.", "Only estimates put some other structures of this formula higher, so one may still be lower. They rest partly on a stored DFT result in our DFT code's r²SCAN, and partly on a structure that a learned potential relaxed, and DFT didn't."]}, "run_times": {"this_property": ["Our DFT code, r²SCAN single point (6 atoms, 100 k-points): 4 s on 4 vCPUs (AMD EPYC).", "Our DFT code, HSE06 single point (6 atoms, 108 k-points): 10 s on 16 vCPUs (AMD EPYC).", "Our DFT code, r²SCAN single point with band energies (6 atoms, 216 k-points, bands at 4 k-points): 6 s on 4 vCPUs (AMD EPYC).", "Our DFT code, r²SCAN DFPT Γ-point phonons, permittivity and Born charges with their ground state (6 atoms, 150 k-points, further k-points of its own for the field's response): 30 s on 4 vCPUs (AMD EPYC).", "pydefect, finite-size charge corrections, 6 runs: 2 to 3 s each on 4 vCPUs (AMD EPYC), summing to 13 s.", "Its runs, timed or not, include those on the perfect crystal, and the semilocal search for the defect's structures."]}}